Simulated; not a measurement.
{"step": "SiBrCl2* → SiBrCl* + Cl*", "face": "C49-TiSi₂(021)", "about": "Part of a network of reactions for the thermal atomic layer deposition of TiSi2 on itself. The slab was cut from the crystal at rev-vdW-DF2's lattice (a = 3.537, b = 13.585, c = 3.572 Å), and is 8.6 Å thick, with its lowest 56% of atoms held and Si outermost. In rev-vdW-DF2 it had the lowest surface energy, by only 0.1%, of 34 endings of 9 low-index faces that aren't polar, each in its smallest cell, at chemical potentials midway between those of the film's equilibria with its two neighbouring solids. In rev-vdW-DF2's tests of this slab with Cl, CO and an adatom, a finer k-mesh than the energies' moved an energy of adsorption by up to 0.010 eV (0.7%), a wider cell (where the site was the same) by 0.01 eV (0.8%), and more held layers by 0.04 eV (3.3%), where the percentages are of those energies' mean size. By rev-vdW-DF2's static energies this ending would take up more Si even at the film's Si-poor limit, so a lone fragment here binds to a face that would probably be partly covered. The solid TiSi2 of a cycle's reactions is the usual form, against which this one's static energy is -0.015 eV an atom in rev-vdW-DF2. The film is taken to be this form of the crystal, though it may grow in another, or be amorphous.", "method": "Plane-wave PAW DFT in our DFT code. rev-vdW-DF2 made the structures and vibrations, from starts that learned potentials proposed, and r²SCAN+rVV10, optB88-vdW and RPBE are single points on those structures. optB88-vdW is close kin to rev-vdW-DF2, so their agreement shows little, and RPBE has no dispersion, so it binds large fragments too weakly. A star marks what is adsorbed. Each fragment is alone in its cell on a clean face, where a film that grows is crowded and rough. Energies are electronic, with no zero-point energy unless they say so. The slab is Ti30Si60, with its lowest 50 atoms held, in a cell of 1.36 nm² by 25 Å, with a dipole correction. Its k-mesh is 2×2 shifted for structures and 3×3 for energies, which are extrapolated from a Gaussian smearing of 0.2 eV. Each energy had a search for lower electronic states. rev-vdW-DF2's also tested for a magnet, and the other methods have spin only where it found one. Wavenumbers are with the slab held still, so by the reduced mass the stretch of a bond to one of its atoms is too low, by up to about half where that atom is much the lighter. Reactants and products are each at their lowest found, and apart, from runs that aren't among those timed here. Atoms count as bonded within 1.22 times the sum of their covalent radii plus 0.1 Å, and hollows of different stacking aren't told apart.", "search": "The learned potential PET-MAD began 18 scans and 40 guesses with the bonds half made, and refined the lowest, which it also tried at 24 other places. Another learned potential climbed from 32 copies of the lowest tops. DFT tried 4 of the lowest paths, and a lower one may exist. Moves between sites and conformers are taken to be faster than the step. One calculator jumped between all these structures, which is the likely cause of any warning on its trajectory's energy.", "known_errors": ["Against 15 barriers of small molecules on Ru, Rh, Ir and NiAl, derived from measurements (three are those of functionals that match molecular beams, one of them RPBE), the mean absolute error was 0.41 eV (46% of the mean size) in rev-vdW-DF2, 0.50 (55%) in r²SCAN+rVV10, 0.35 (39%) in optB88-vdW and 0.16 (18%) in RPBE. On average rev-vdW-DF2 put the 7 from the gas 0.56 eV (77%) too low, the 5 splittings on the surface 0.29 eV (31%) too low and the 3 recombinations 0.28 eV (22%) too high. In rev-vdW-DF2, 29 differences between them of over 0.2 eV (0.87 on average) were 58% off, and 86% had the right sign. So rev-vdW-DF2 missed our pass mark (0.2 eV and 25%, with differences under 50% off and 85% right in sign). RPBE met it. Trends between faces are barely tested. No measured case had a halogen, a precursor or a large ligand, or was on Mo or a silicide.", "A random 162 steps were searched again on PET-MAD alone, about three times as hard and from another seed. In rev-vdW-DF2 its top was over 0.1 eV lower (about 14% of a typical barrier) in 24, and that much higher in 11. Only 10 of the lower ones were converged saddles that lead to the products, and those were at most 0.5 eV lower.", "As a test of the program alone, VASP made r²SCAN+rVV10 single points on the same structures for 1099 steps of smaller fragments without spin. Its barriers differed from our DFT code's by a mean 0.004 eV (0.6% of their mean size), and by at most 0.03."], "outcome": "The top is a saddle that was converged on DFT's forces, with a negative curvature along its mode. DFT relaxations from its two sides gave the structures before and after it. Those could stop at 0.05 eV/Å, so either may be a shelf and no true minimum.", "top_above_the_reactants_eV": {"rev-vdW-DF2": 0.36, "r²SCAN+rVV10": 0.58, "optB88-vdW": 0.46, "RPBE": 0.65, "range": "0.29 eV, 57% of their mean size (0.22 eV without RPBE)"}, "reaction_energy_eV": {"rev-vdW-DF2": -0.64, "r²SCAN+rVV10": -0.69, "optB88-vdW": -0.53, "RPBE": -0.51, "range": "0.18 eV, 30% of their mean size (0.16 eV without RPBE)", "signs": "agree"}, "rates": {"about": "By transition-state theory, at kT/h over the highest in free energy of the top and the two sides, with no tunnelling, diffusion or count of equivalent paths. Where two fragments meet, a constant is per site, and is to be multiplied by both coverages. The adsorbate's atoms vibrate harmonically on a rigid slab, with imaginary modes and those under 50 cm⁻¹ raised to that, which understates the entropy of what is loosely bound.", "°C": [200, 300, 400], "forward": {"rev-vdW-DF2_zero_point_change_to_the_top_eV": -0.03, "rev-vdW-DF2_prefactor_over_the_top_at_300_°C_per_s": "1.7e+12", "log10_rate_constant_per_s": {"rev-vdW-DF2": [8.6, 9.3, 9.8], "r²SCAN+rVV10": [6.3, 7.3, 8.1], "optB88-vdW": [7.6, 8.4, 9.0], "RPBE": [5.5, 6.7, 7.6], "range": [3.1, 2.6, 2.2], "range_without_RPBE": [2.3, 2.0, 1.7]}}, "backward": {"rev-vdW-DF2_zero_point_change_to_the_top_eV": -0.02, "rev-vdW-DF2_prefactor_over_the_top_at_300_°C_per_s": "2.9e+12", "log10_rate_constant_per_s": {"rev-vdW-DF2": [1.9, 3.8, 5.1], "r²SCAN+rVV10": [-0.9, 1.4, 3.1], "optB88-vdW": [2.0, 3.9, 5.2], "RPBE": [0.2, 2.4, 3.9], "range": [2.9, 2.5, 2.1], "range_without_RPBE": [2.9, 2.5, 2.1]}}}, "in_rev-vdW-DF2": {"apart": {"SiBrCl2*": "Si to 1 Si", "Cl*": "Cl to 1 Si and 1 Ti", "SiBrCl*": "Si to 2 Si"}, "along_the_path": {"before": {"eV_against_the_top_on_the_structures_mesh": -0.11, "parting_Si2–Cl3_Å": 2.27, "bonded": "Si to 2 Si; Cl to 1 Ti; Br to 1 Ti"}, "top": {"eV_against_the_top_on_the_structures_mesh": 0.0, "parting_Si2–Cl3_Å": 2.88, "bonded": "Si to 2 Si; Cl to 1 Ti; Br to 1 Ti"}, "after": {"eV_against_the_top_on_the_structures_mesh": 0.0, "parting_Si2–Cl3_Å": 3.08, "bonded": "Si to 2 Si; Cl to 1 Ti; Br to 1 Ti"}}, "at_the_top": {"bonds_to_the_slab_Å": {"Si2–Si(s)": [2.36, 2.42], "Cl3–Ti(s)": [2.48], "Br4–Ti(s)": [2.92]}, "own_bonds_Å": {"Cl1–Si2": 2.08, "Si2–Br4": 2.4}, "bader_charge_e": -0.75, "bader_charges_e": {"Cl1": -0.72, "Si2": 1.17, "Cl3": -0.63, "Br4": -0.57}, "work_function_eV": {"clean": 4.95, "with_it": 5.22}, "d_band_centre_of_the_bonded_atoms_when_clean_eV": 1.01, "largest_move_of_a_slab_atom_Å": 0.3, "wavenumbers_cm-1": "12 60 67 78 93 104 110 159 193 254 307 504", "structure_Å": "Cl1 0.00 0.00 2.97; Si2 0.64 0.95 1.24; Cl3 3.51 0.88 1.54; Br4 0.86 3.22 1.96; Si(s) -0.94 1.59 -0.39; Si(s) 1.67 -0.57 -0.34; Ti(s) 3.58 1.43 -0.88; Ti(s) 0.92 3.73 -0.91"}}, "doubts": ["Some of these results are doubtful; see the notes after them."], "notes_on_the_results": {"doubts": ["On a rigid slab the saddle has no imaginary mode, so its lowest one is left out of the rates."]}, "run_times": ["a search for a fragment's poses with the learned potential PET-MAD (94 atoms): 417 s on 16 vCPUs (AMD EPYC).", "a search for a step's saddles with the learned potential PET-MAD (94 atoms): 1,649 s on 16 vCPUs (Intel Xeon).", "rev-vdW-DF2 search for a saddle and its ends in our DFT code, with the learned potential PET-MAD choosing the steps, 2 runs (94 atoms): 302 to 603 s each on 16 vCPUs (AMD EPYC).", "rev-vdW-DF2 relaxation of a slab in our DFT code (90 atoms): 52 s on 16 vCPUs (Intel Xeon).", "rev-vdW-DF2 single point on a slab in our DFT code, with a search for lower electronic states, 3 runs (90 to 94 atoms): 31 to 297 s each on 16 vCPUs (AMD EPYC, Intel Xeon).", "r²SCAN+rVV10 single point on a slab in our DFT code, with a search for lower electronic states, 2 runs (90 to 94 atoms): 119 to 161 s each on 16 vCPUs (AMD EPYC).", "optB88-vdW single point on a slab in our DFT code, with a search for lower electronic states, 2 runs (90 to 94 atoms): 33 to 72 s each on 16 vCPUs (AMD EPYC, Intel Xeon).", "RPBE single point on a slab in our DFT code, with a search for lower electronic states, 2 runs (90 to 94 atoms): 44 to 46 s each on 16 vCPUs (AMD EPYC).", "searches for saddles and their ends with a learned potential, and not DFT (94 atoms): 17 s on one shared H100.", "rev-vdW-DF2 force constants of an adsorbate by finite differences in our DFT code (94 atoms): 1,154 s on 16 vCPUs (Intel Xeon)."]}